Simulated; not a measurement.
{"title": "Diffusion of V through Ni₂Al₃, by Ni vacancies", "series": ["Guests in Ni₂Al₃, on the Ni site", "V in intermetallic compounds, on a host atom's site"], "method": "Plane-wave PAW DFT in our DFT code, in a neutral periodic cell of the ideal crystal, of fixed size, at 0 K, with no zero-point energy or spin–orbit coupling. The learned potential PET-MAD-S 1.6 proposed starting structures, and gives none of the values. r²SCAN relaxed them with quicker settings: a 2×2×2 k-mesh, a smearing of 0.2 eV, coarser grids, larger cores for a host's late metals, and plane waves that fade out around 390 eV. r²SCAN's energies are single points at those structures, on a 6×6×6 mesh (interpolated from a coarser one) with that cutoff at 510 eV and a search for lower electronic and magnetic states, and are extrapolated from a smearing of 0.1 eV to none. PBEsol, RPBE and optB86b-vdW gave single points on the coarse mesh, with spin only where r²SCAN has moments and with those structures stretched to each one's own lattice, and take r²SCAN's correction for the mesh.", "search": "The potential found 29 forms and tried 85 paths between them. r²SCAN then made 17 relaxations, screened the saddles that could matter by single points, and made 4 climbing-image elastic bands, from bent starts. No saddle's vibrations were calculated. The search allows one vacancy, within 5.8 Å of the guest, and at most one host atom on a wrong site, so it leaves out clusters of vacancies. This is diffusion through the perfect lattice, while in a real film grain boundaries are often much faster.", "definitions": "The migration barrier is the highest saddle of the lowest path found on which the guest can travel without end, over the defect's lowest form. The pair has to travel as a whole, so the vacancy must also get round the guest, or leave it and come back. A binding energy is positive where the two attract. The activation energies are the highest saddle over the lone guest on its site, with and without the cost of making the vacancy, and hold at low temperature while few guests are paired. But where a vacancy costs less than the binding energy, most guests on these sites are paired in equilibrium, so the one with equilibrium vacancies counts from the pair, and equals the migration barrier. Clusters aren't allowed for. A guest that prefers another sort of site has to pay that difference too. A removed host atom goes to a reservoir at either of two limits. Each is where the host meets that pure element (face-centred cubic Ni; face-centred cubic Al) or, if that comes first, where the other element's vacancies cost nothing. Each method has its own limits, which are named as in r²SCAN. These are outer bounds, which ignore antisites, the host's other compounds and any that the guest would form. A relaxation volume is by how much the defect would swell the crystal at a fixed shape (which the bulk modulus also assumes), and directions are on the conventional cell's three axes.", "known_errors": "Against measurements, the main method's activation energies with equilibrium vacancies, taken at a pure element's chemical potential or midway between the two and not at these records' narrower limits, were 51% off on average (2.25 eV, and at worst 101% too high, for Mo in MoSi₂) for 10 cases in TiC, ZrC, NbC, NiAl, MoSi₂, TiSi₂, CoSi₂ and TiN, and 9 were too high. That misses our mark for the values. The other functionals erred alike. The cell's size and the search's limits explain a part. The rest, which wasn't tested, is probably that real samples are off stoichiometry, and diffuse by clusters of defects or along boundaries. So diffusion in a real film may be many decades faster. The barrier wasn't checked apart from the other terms. In tests, a final mesh 1.6 times as dense moved 9 barriers by 0.01 eV on average (0.4% of their size, and 0.03 eV at most), and 21 vacancies' formation energies by 0.03 eV on average (1.4% of their size, and 0.13 eV at most). Cells of twice the size moved 14 barriers by 0.09 eV on average (3.0% of their size, and 0.39 eV at most), and 12 vacancies' formation energies by 0.07 eV on average (2.3% of their size, and 0.29 eV at most). VASP in our DFT code's place moved 7 barriers by 0.01 eV on average (0.3% of their size, and 0.02 eV at most), and 4 vacancies' formation energies by 0.01 eV on average (0.3% of their size, and 0.02 eV at most). The search can miss a lower path or form. Of 53 routes that a test searched again, twice as hard and with other potentials, 4 ended with a saddle or a resting form over 0.1 eV lower, and 2 with one that much higher, by up to 23% of the barrier. Binding energies are less sure in proportion. The denser mesh moved 7 of them by 0.03 eV on average (9% of their size, and 0.06 eV at most), and the larger cells moved 10 by 0.04 eV (10%, and 0.14 eV at most).", "doubts": ["Some of these results are doubtful; see the notes after them."], "host": {"name": "Ni₂Al₃", "structure": "Ni₂Al₃ type", "space_group": "P-3m1 (164)", "r²SCAN lattice constants, Å": [4.005, 4.005, 4.869], "r²SCAN bulk modulus, GPa": 145, "supercell": "90 sites, at least 11.96 Å from their images", "formation energy, eV per atom": {"r²SCAN": -0.64, "PBEsol": -0.62, "RPBE": -0.6, "optB86b-vdW": -0.62}, "r²SCAN mean Bader charges, e": {"Ni": -2.75, "Al": 1.83}, "r²SCAN chemical potentials, in eV from the pure elements'": {"Ni-rich": {"Ni": 0.0, "Al": -1.06}, "Al-rich": {"Ni": -1.6, "Al": 0.0}}}, "values": {"migration barrier, eV": {"PBEsol": 2.48, "RPBE": 2.26, "optB86b-vdW": 2.36}, "vacancy's formation energy, eV": {"against pure Ni": {"r²SCAN": 2.1, "PBEsol": 2.05, "RPBE": 1.93, "optB86b-vdW": 1.96}, "Ni-rich": {"r²SCAN": 2.1, "PBEsol": 2.05, "RPBE": 1.93, "optB86b-vdW": 1.96}, "Al-rich": {"r²SCAN": 0.5, "PBEsol": 0.5, "RPBE": 0.44, "optB86b-vdW": 0.42}}, "activation energy with equilibrium vacancies, eV": {"Ni-rich": {"PBEsol": 3.68, "RPBE": 3.48, "optB86b-vdW": 3.56}, "Al-rich": {"PBEsol": 2.48, "RPBE": 2.26, "optB86b-vdW": 2.36}}, "binding energy of the lowest pair, eV": {"r²SCAN": 0.8, "PBEsol": 0.86, "RPBE": 0.72, "optB86b-vdW": 0.76}, "activation energy at a fixed concentration of vacancies, eV": {"PBEsol": 1.63, "RPBE": 1.55, "optB86b-vdW": 1.6}, "r²SCAN binding energy of a pair 5.77 Å apart, partly with the quicker settings, eV": -0.02, "the path's highest hop that moves the guest": {"in which": "the guest moves 2.89 Å", "its top over the lowest pair, eV": {"r²SCAN": 1.89, "PBEsol": 1.87, "RPBE": 1.71, "optB86b-vdW": 1.81}}, "directions": "That barrier is for travel within the (0 0 1) plane or any equivalent. A vacancy that goes further than 5.8 Å from the guest wasn't tried, and might open more directions at that barrier.", "migration barrier in all three dimensions (an upper bound), eV": {"r²SCAN": 3.4, "PBEsol": 3.35, "RPBE": 3.0, "optB86b-vdW": 3.14}}, "rates": {"about": "Each is log₁₀ of a rate in s⁻¹, as ν exp(−E/kT) with that functional's energy. ν is 5.3 THz, the frequency in a sine-shaped well of the limiting hop's r²SCAN height, length and mass. That leaves out the entropy and the number of equivalent hops, which can add two or more decades, and an error of 0.1 eV is 0.75 decades at 400 °C.", "one pair's passages over the highest saddle": {"100 °C": {"r²SCAN": -23.0, "PBEsol": -20.8, "RPBE": -17.9, "optB86b-vdW": -19.1}, "400 °C": {"r²SCAN": -7.1, "PBEsol": -5.9, "RPBE": -4.2, "optB86b-vdW": -4.9}, "800 °C": {"r²SCAN": 0.3, "PBEsol": 1.1, "RPBE": 2.1, "optB86b-vdW": 1.7}}}, "the lowest form, in r²SCAN": {"form": "The guest lies off the sites, 2.34 Å from the nearest. Empty sites: Ni (2.9 Å from the guest), Ni (3.8 Å from the guest).", "guest's nearest atoms' distances, Å": {"Al": [2.54, 2.54, 2.54, 2.56, 2.56, 2.56, 2.61, 2.67], "Ni": [2.76, 2.8, 2.8, 2.87, 2.87]}, "guest's Bader charge, e": 0.14, "guest's Bader volume, Å³": 13.6, "guest's moment, μB": 1.88, "relaxation volume, Å³": 4.3, "atoms around the guest (x y z from it, Å)": "Al -2.08 -1.20 0.81; Al 0.00 2.46 0.65; Al 2.13 -1.23 0.65; Al -2.09 1.21 -0.83; Al 0.00 -2.42 -0.83; Al 2.10 1.21 -0.84; Al -0.11 -0.07 2.61; Al -0.07 -0.04 -2.67; Ni 1.93 1.12 1.62; Ni -1.98 1.16 1.61; Ni 0.01 -2.30 1.61; Ni -0.01 2.24 -1.79; Ni 1.94 -1.13 -1.79"}, "the highest saddle, in r²SCAN": {"on a hop in which": "an atom of Ni moves 2.79 Å", "that atom's nearest atoms' distances, Å": {"Al": [2.22, 2.25, 2.28, 2.42], "V": [2.8], "Ni": [2.86]}, "guest's nearest atoms' distances, Å": {"Al": [2.53, 2.54, 2.56, 2.58, 2.59, 2.6, 2.67, 2.69], "Ni": [2.69, 2.8, 2.82, 2.87, 2.9]}, "guest's Bader charge, e": 0.21, "guest's Bader volume, Å³": 13.5, "guest's moment, μB": 1.9, "relaxation volume, Å³": 8.9}, "path": {"about": "Energies here are r²SCAN's with the quicker settings, over form A, which is the lowest with the final ones. These hops can be repeated without end, and each round advances the guest by 2.0 Å along [0 1 0] on average.", "forms": {"A": {"energy, eV": 0.0, "form": "The guest lies off the sites, 2.34 Å from the nearest. Empty sites: Ni (2.9 Å from the guest), Ni (3.8 Å from the guest)."}, "B": {"energy, eV": 0.14, "form": "The guest lies off the sites, 2.39 Å from the nearest. Empty sites: Ni (2.9 Å from the guest), Ni (2.9 Å from the guest)."}, "C": {"energy, eV": 0.6, "form": "The guest is on a site of Ni, 0.04 Å from its centre. Empty site: Ni (4.1 Å from the guest)."}}, "hops": [{"from": "A", "to": "B", "in which": "an atom of Ni moves 2.79 Å", "top, eV": 2.61}, {"from": "B", "to": "C", "in which": "the guest moves 2.89 Å", "top, eV": 1.91}, {"from": "C", "to": "B", "in which": "the guest moves 2.89 Å", "top, eV": 1.91}, {"from": "B", "to": "A", "in which": "an atom of Ni moves 2.79 Å", "top, eV": 2.61}]}, "notes_on_the_results": {"doubts": ["A host atom's hop limits the path, and atoms can take wrong sites well under its top. Cycles with two host atoms on wrong sites weren't tried, so the barrier is an upper bound."]}, "run_times": ["r²SCAN relaxation of the perfect supercell, in our DFT code (90 atoms): 26 s on 16 vCPUs (AMD EPYC).", "r²SCAN single points at the full cutoff, on the fine mesh with a search for lower electronic states, and on the coarse mesh, in our DFT code, 7 runs (89 to 90 atoms): 22 to 27 s each on one H100.", "single points in PBEsol, RPBE, optB86b-vdW, in our DFT code, 4 runs (89 to 90 atoms): 9 to 63 s each on one H100.", "relaxations of a reference crystal or molecule in each functional, in our DFT code, 8 runs (1 to 5 atoms): 6 to 34 s each on 8 vCPUs (AMD EPYC, Intel Xeon).", "a search for forms and paths with the learned potential PET-MAD-S 1.6, which only proposes structures (89 atoms): 991 s on 8 vCPUs (AMD EPYC).", "a stretch of the search for the lowest path, which is many r²SCAN relaxations and elastic bands, in our DFT code (89 atoms): 133 s on one H100.", "a search for single sites' forms with the learned potential PET-MAD-S 1.6, which only proposes structures, 2 runs (89 to 90 atoms): 48 to 301 s each on 4 vCPUs (AMD EPYC).", "r²SCAN relaxations of one site, in our DFT code, 2 runs (89 to 90 atoms): 50 to 100 s each on 8 vCPUs (AMD EPYC, AMD EPYC 9755)."]}